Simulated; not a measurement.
{"series": "recombinative desorption, as the face changes (reaction: C₂H₅* + H* → C₂H₆(g); crystal: GaN; cover of the other sites: none; at two bonded surface atoms (Ga–C₂H₅ and N–H))", "what_changes": "the face", "about": "These values are gathered from the members' own records, and the series may have further members that aren't given here. A pair of members is compared in the methods that have both. The methods disagree on it if two put it in opposite orders, each by more than any stated margin, and it's otherwise too close to tell if one is within that margin. Signs are counted likewise. A percentage is null where the mean size is within the margin. Agreement between methods doesn't show that they're right.", "quantities": [{"quantity": "the barrier from the lowest earlier minimum on the surface to the saddle, in eV", "methods_and_checks": ["Plane-wave PAW DFT on slabs in the DFT code, with no zero-point terms. A learned potential proposed the structures, r²SCAN+rVV10 converged them, and any other method is a single point on those. This sort of step missed our check against measurements. Against 6 measured barriers to the desorption of H₂ from Si, Ge and diamond, and of HCl and HBr from Ge, with zero-point terms added and the lowest of our mechanisms for each, r²SCAN+rVV10 was off by 0.33 eV on average (15% of their mean size), and too high in 4. On the same structures the error was 0.34 eV (15%) in HSE06-D3(BJ), 0.43 eV (19%) in rev-vdW-DF2, 0.49 eV (21%) in RPBE. Of 8 differences over 0.3 eV between those cases, r²SCAN+rVV10 had the right sign in 8, and was off by 0.63 eV (39%) on average. Most of the references rest on desorption peaks with an assumed prefactor, and are uncertain by about 15%. The largest misses, on diamond, are each for one mechanism. RPBE has no dispersion term, so can put a state that dispersion binds, as it does a large adsorbed molecule, far too high. The methods' agreement is therefore also counted without it."], "members": [{"member": "(10-10)", "r²SCAN+rVV10": 2.39, "HSE06-D3(BJ)": 2.45, "rev-vdW-DF2": 2.33, "RPBE": 2.34, "ωB97M-V": 2.61}, {"member": "(11-20)", "r²SCAN+rVV10": 2.06, "HSE06-D3(BJ)": 2.11, "rev-vdW-DF2": 2.02, "RPBE": 1.97, "ωB97M-V": 2.27}], "agreement": {"margin": 0.03, "all methods but RPBE": {"on_each_member's_sign": {"agree": 2, "disagree": 0}, "on_each_pair's_order": {"agree": 1, "disagree": 0}}, "all methods": {"on_each_member's_sign": {"agree": 2, "disagree": 0}, "on_each_pair's_order": {"agree": 1, "disagree": 0}}, "HSE06-D3(BJ) against r²SCAN+rVV10": {"on_each_member's_sign": {"agree": 2, "disagree": 0}, "on_each_pair's_order": {"agree": 1, "disagree": 0}, "mean_difference": 0.055, "mean_absolute_difference_as_percent_of_the_mean_size": 2.5, "mean_absolute_difference_in_changes_between_members_as_percent_of_their_mean_size": 3.0}, "rev-vdW-DF2 against r²SCAN+rVV10": {"on_each_member's_sign": {"agree": 2, "disagree": 0}, "on_each_pair's_order": {"agree": 1, "disagree": 0}, "mean_difference": -0.05, "mean_absolute_difference_as_percent_of_the_mean_size": 2.2, "mean_absolute_difference_in_changes_between_members_as_percent_of_their_mean_size": 6.1}, "ωB97M-V against r²SCAN+rVV10": {"on_each_member's_sign": {"agree": 2, "disagree": 0}, "on_each_pair's_order": {"agree": 1, "disagree": 0}, "mean_difference": 0.215, "mean_absolute_difference_as_percent_of_the_mean_size": 9.7, "mean_absolute_difference_in_changes_between_members_as_percent_of_their_mean_size": 3.0}, "RPBE against r²SCAN+rVV10": {"on_each_member's_sign": {"agree": 2, "disagree": 0}, "on_each_pair's_order": {"agree": 1, "disagree": 0}, "mean_difference": -0.07, "mean_absolute_difference_as_percent_of_the_mean_size": 3.1, "mean_absolute_difference_in_changes_between_members_as_percent_of_their_mean_size": 12.1}}}, {"quantity": "the largest rise on the whole way from the reactants to the products, any desorption included, in eV", "methods_and_checks": ["Plane-wave PAW DFT on slabs in the DFT code, with no zero-point terms. A learned potential proposed the structures, r²SCAN+rVV10 converged them, and any other method is a single point on those. This sort of step missed our check against measurements. Against 6 measured barriers to the desorption of H₂ from Si, Ge and diamond, and of HCl and HBr from Ge, with zero-point terms added and the lowest of our mechanisms for each, r²SCAN+rVV10 was off by 0.33 eV on average (15% of their mean size), and too high in 4. On the same structures the error was 0.34 eV (15%) in HSE06-D3(BJ), 0.43 eV (19%) in rev-vdW-DF2, 0.49 eV (21%) in RPBE. Of 8 differences over 0.3 eV between those cases, r²SCAN+rVV10 had the right sign in 8, and was off by 0.63 eV (39%) on average. Most of the references rest on desorption peaks with an assumed prefactor, and are uncertain by about 15%. The largest misses, on diamond, are each for one mechanism. RPBE has no dispersion term, so can put a state that dispersion binds, as it does a large adsorbed molecule, far too high. The methods' agreement is therefore also counted without it."], "members": [{"member": "(10-10)", "r²SCAN+rVV10": 2.39, "HSE06-D3(BJ)": 2.45, "rev-vdW-DF2": 2.33, "RPBE": 2.34, "ωB97M-V": 2.61}, {"member": "(11-20)", "r²SCAN+rVV10": 2.06, "HSE06-D3(BJ)": 2.11, "rev-vdW-DF2": 2.02, "RPBE": 1.97, "ωB97M-V": 2.27}], "agreement": {"margin": 0.03, "all methods but RPBE": {"on_each_member's_sign": {"agree": 2, "disagree": 0}, "on_each_pair's_order": {"agree": 1, "disagree": 0}}, "all methods": {"on_each_member's_sign": {"agree": 2, "disagree": 0}, "on_each_pair's_order": {"agree": 1, "disagree": 0}}, "HSE06-D3(BJ) against r²SCAN+rVV10": {"on_each_member's_sign": {"agree": 2, "disagree": 0}, "on_each_pair's_order": {"agree": 1, "disagree": 0}, "mean_difference": 0.055, "mean_absolute_difference_as_percent_of_the_mean_size": 2.5, "mean_absolute_difference_in_changes_between_members_as_percent_of_their_mean_size": 3.0}, "rev-vdW-DF2 against r²SCAN+rVV10": {"on_each_member's_sign": {"agree": 2, "disagree": 0}, "on_each_pair's_order": {"agree": 1, "disagree": 0}, "mean_difference": -0.05, "mean_absolute_difference_as_percent_of_the_mean_size": 2.2, "mean_absolute_difference_in_changes_between_members_as_percent_of_their_mean_size": 6.1}, "ωB97M-V against r²SCAN+rVV10": {"on_each_member's_sign": {"agree": 2, "disagree": 0}, "on_each_pair's_order": {"agree": 1, "disagree": 0}, "mean_difference": 0.215, "mean_absolute_difference_as_percent_of_the_mean_size": 9.7, "mean_absolute_difference_in_changes_between_members_as_percent_of_their_mean_size": 3.0}, "RPBE against r²SCAN+rVV10": {"on_each_member's_sign": {"agree": 2, "disagree": 0}, "on_each_pair's_order": {"agree": 1, "disagree": 0}, "mean_difference": -0.07, "mean_absolute_difference_as_percent_of_the_mean_size": 3.1, "mean_absolute_difference_in_changes_between_members_as_percent_of_their_mean_size": 12.1}}}, {"quantity": "the reaction energy, in eV", "methods_and_checks": ["Plane-wave PAW DFT on slabs in the DFT code, with no zero-point terms. A learned potential proposed the structures, r²SCAN+rVV10 converged them, and any other method is a single point on those. This sort of step missed our check against measurements. Against 6 measured barriers to the desorption of H₂ from Si, Ge and diamond, and of HCl and HBr from Ge, with zero-point terms added and the lowest of our mechanisms for each, r²SCAN+rVV10 was off by 0.33 eV on average (15% of their mean size), and too high in 4. On the same structures the error was 0.34 eV (15%) in HSE06-D3(BJ), 0.43 eV (19%) in rev-vdW-DF2, 0.49 eV (21%) in RPBE. Of 8 differences over 0.3 eV between those cases, r²SCAN+rVV10 had the right sign in 8, and was off by 0.63 eV (39%) on average. Most of the references rest on desorption peaks with an assumed prefactor, and are uncertain by about 15%. The largest misses, on diamond, are each for one mechanism. RPBE has no dispersion term, so can put a state that dispersion binds, as it does a large adsorbed molecule, far too high. The methods' agreement is therefore also counted without it."], "members": [{"member": "(10-10)", "r²SCAN+rVV10": 1.75, "HSE06-D3(BJ)": 1.84, "rev-vdW-DF2": 1.57, "RPBE": 0.96, "ωB97M-V": 1.85}, {"member": "(11-20)", "r²SCAN+rVV10": 0.95, "HSE06-D3(BJ)": 1.02, "rev-vdW-DF2": 0.81, "RPBE": 0.21, "ωB97M-V": 1.02}], "agreement": {"margin": 0.03, "all methods but RPBE": {"on_each_member's_sign": {"agree": 2, "disagree": 0}, "on_each_pair's_order": {"agree": 1, "disagree": 0}}, "all methods": {"on_each_member's_sign": {"agree": 2, "disagree": 0}, "on_each_pair's_order": {"agree": 1, "disagree": 0}}, "HSE06-D3(BJ) against r²SCAN+rVV10": {"on_each_member's_sign": {"agree": 2, "disagree": 0}, "on_each_pair's_order": {"agree": 1, "disagree": 0}, "mean_difference": 0.08, "mean_absolute_difference_as_percent_of_the_mean_size": 5.9, "mean_absolute_difference_in_changes_between_members_as_percent_of_their_mean_size": 2.5}, "rev-vdW-DF2 against r²SCAN+rVV10": {"on_each_member's_sign": {"agree": 2, "disagree": 0}, "on_each_pair's_order": {"agree": 1, "disagree": 0}, "mean_difference": -0.16, "mean_absolute_difference_as_percent_of_the_mean_size": 11.9, "mean_absolute_difference_in_changes_between_members_as_percent_of_their_mean_size": 5.0}, "ωB97M-V against r²SCAN+rVV10": {"on_each_member's_sign": {"agree": 2, "disagree": 0}, "on_each_pair's_order": {"agree": 1, "disagree": 0}, "mean_difference": 0.085, "mean_absolute_difference_as_percent_of_the_mean_size": 6.3, "mean_absolute_difference_in_changes_between_members_as_percent_of_their_mean_size": 3.8}, "RPBE against r²SCAN+rVV10": {"on_each_member's_sign": {"agree": 2, "disagree": 0}, "on_each_pair's_order": {"agree": 1, "disagree": 0}, "mean_difference": -0.765, "mean_absolute_difference_as_percent_of_the_mean_size": 56.7, "mean_absolute_difference_in_changes_between_members_as_percent_of_their_mean_size": 6.3}}}]}